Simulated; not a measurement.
{"formula": "DyCuGe", "space_group": "P6_3mc", "property": "the elastic constants, and the bulk, shear and Young's moduli, in a hybrid", "method": {"name": "small strains in a hybrid, starting from the crystal as relaxed in HSEsol", "program": "dft", "run_in": "HSEsol", "as_run": ["The DFT code strained the relaxed crystal in HSEsol. Its stresses are corrected for a coarse k-mesh by runs of r²SCAN. r²SCAN has next to no gap there, so a second coarse mesh checks that correction."], "by_quantity": ["bulk modulus: HSEsol, Hill's mean"], "in_general": "The crystal is strained slightly along each independent direction, in the hybrid that relaxed it and its own magnetic order. Each cell's atoms are relaxed on a coarse k-mesh, and r²SCAN's change of stress on a fine one corrects for that, except in a magnetic or correlated insulator, or where a strain nearly closes r²SCAN's gap. The moduli are Hill's means at 0 K. The DFT code relaxes the crystal and each strained cell's atoms, and gives the stresses. Our own scripts combine them and fit the constants.", "caveats": ["Those differ slightly, which adds to the error of any difference between the runs, and can by itself fail a check.", "Our PAW files hold the 4f electrons of Dy in the core, as those of a trivalent ion, so its 4f moments and levels are left out unless a method treats that shell by name."]}, "structure": {"cell": {"a": 4.218, "c": 7.095}, "sites": [["Dy", "2a", 0, 0, 0], ["Cu", "2b", "1/3", "2/3", 0.2155], ["Ge", "2b", "1/3", "2/3", 0.7768]], "relaxed_in": "HSEsol", "starting_structure": "a calculated one from the Materials Project"}, "values": {"bulk_modulus_in_GPa": 100, "shear_modulus_in_GPa": 69, "Young's_modulus_in_GPa": 168}, "notes_on_the_results": {"notes": ["The DFT code strained the relaxed crystal in HSEsol. Its stresses are corrected for a coarse k-mesh by runs of r²SCAN. r²SCAN has next to no gap there, so a second coarse mesh checks that correction.", "Elastic constants in GPa (atoms relaxed under strains of about 2%, x along a and y in the plane of a and b): C₁₁ = 216, C₁₂ = 67.6, C₁₃ = 64.0, C₃₃ = 117, C₄₄ = 83.1.", "A polycrystal, by Hill's mean: bulk modulus 100 GPa, shear modulus 68.7 GPa, Young's modulus 168 GPa, Poisson's ratio 0.22.", "With 196 k-points on the coarse mesh in place of 144, the bulk and shear moduli are 100 and 68.8 GPa, and single strains' stiffnesses move by up to 1%.", "Held at HSEsol's lattice and not its own, and with its atoms relaxed, r²SCAN gives a bulk modulus of 107 GPa and a shear modulus of 65.8 GPa."], "on_the_method": {"caveats": ["With 196 k-points on the coarse mesh in place of 144, the bulk and shear moduli are 100 and 68.8 GPa, and single strains' stiffnesses move by up to 1%."]}}, "run_times": {"this_calculation": ["r²SCAN relaxation in a fixed cell for the elastic constants, 5 runs (6 atoms, 2,560 k-points): from 67 s (4 steps) to 5.6 min (5 steps) on 16 vCPUs, summing to 14 min.", "HSEsol relaxation in a fixed cell for the elastic constants, 4 runs (6 atoms, 144 k-points): from 2.7 min (4 steps) to 6.3 min (6 steps) on 16 vCPUs (Intel Xeon), summing to 15 min.", "r²SCAN single point for the elastic constants, 8 runs (6 atoms): from 11 s (144 k-points) to 21 s (196 k-points) on 4 vCPUs (Intel Xeon), summing to 2.1 min.", "r²SCAN single point for the elastic constants, 2 runs (6 atoms, 2,560 k-points): 63 to 64 s each on 4 vCPUs (Intel Xeon).", "r²SCAN single point for the elastic constants, 2 runs (6 atoms, 2,560 k-points): 65 to 79 s each on 16 vCPUs (Intel Xeon).", "HSEsol single point for the elastic constants, 4 runs (6 atoms, 196 k-points): 56 s to 3.0 min each on 16 vCPUs, summing to 6.4 min.", "Together these used 11 vCPU-hours."]}}